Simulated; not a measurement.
{"formula": "Ca10Bi3Sb3", "space_group": "P-62m", "property": "phonon-limited electrical resistivity", "method": {"name": "An attempt at harmonic phonons and their coupling to each spin's electrons by linear response in PBEsol, without spin–orbit coupling, and then at the Boltzmann equation with the spins held as they came out, whose result our own script scales to the converged plasma energies", "program": "dft"}, "notes": ["Bi and Sb are ordered here on sites with like surroundings, over which a real sample may mix them at random. The resistivity is the ordered model's. Scattering by disorder is left out, and can far outweigh the phonons', so the disordered alloy's may be many times higher.", "Magnons and disorder of the spins are left out. They add to the resistivity and mix the two spins' currents, the more so the nearer the ordering temperature is, which isn't calculated here. Spin–orbit coupling, which mixes the spins, is left out too, and may matter with Bi.", "The second relaxation and the linear response have no dispersion forces.", "These numbers are for spins that are held in order, which can itself make directions differ. If the real crystal orders only below 300 K, or not at all, then at 300 K its current isn't polarised, and any disordered moments may scatter more than the phonons do.", "It's in PBEsol since we don't run r²SCAN's linear response on magnets."], "caution": "Some of these results are doubtful; see the notes after them.", "values": {"resistivity_300K_microohm_cm": null}, "structure": {"cell": {"a": 9.084, "c": 6.997}, "sites": [["Ca", "3f", 0.2505, 0, 0], ["Ca", "3g", 0.7488, 0, 0.5], ["Ca", "4h", "1/3", "2/3", 0.2528], ["Bi", "3f", 0.6104, 0, 0], ["Sb", "3g", 0.3887, 0, 0.5]], "relaxed_in": "r²SCAN+rVV10", "starting_structure": "a calculated one from the Alexandria database"}, "ground_state": {"method": "r²SCAN+rVV10", "program": "dft", "energy_above_hull_meV_per_atom": 12, "magnetic_order": "ferromagnetic", "kind_of_order_is_decided_in_this_method": false}, "notes_on_the_results": {"notes": ["No value is given. Its moments change by 100% with the smearing and k-points of the linear response, so they are too fragile for it.", "The run's numbers follow all the same. They may be far off.", "The DFT code relaxed the crystal again in PBEsol, starting from the ground state's magnetic order, where its volume is 2.1% smaller. The moments within its atoms' spheres are 30% below the ground state's, and its net moment is 1.28 μB per formula unit, against the ground state's 1.88. Linear response gave its harmonic phonons and their coupling to each spin's electrons, on a mesh that stands for a supercell 14 Å wide.", "With the spins held as they came out, the Boltzmann equation gives a perfect crystal 407 μΩ cm from phonons at 300 K, as the inverse of its mean conductivity. It is 427 in the plane of a and b, and 371 along c. The mean free path, weighted by the current, is 3.23 nm.", "Carriers, in PBEsol: those of each spin have a plasma energy of 0.77 eV and 0.31 states per eV per atom, with λ = 0.48 and λ_tr = 0.50. λ_tr counts each collision by how much it turns the current.", "The two spins conduct alike along every direction, so the current isn't polarised.", "By Drude's formula, the resistivity is scaled from the plasma energies on the Fermi surface's mesh to the converged ones. On half as many points along each axis of that mesh, it differs by up to 35%. For a spin that carries much of the current, the density of states on the mesh for the Fermi surface is 6% below the converged one, so λ is probably about as much too low. The phonons' own mesh wasn't refined.", "The remaining notes are on the crystal's structure and ground state.", "The magnetic order is undecided, since a rougher run with opposed spins, which are slight within the atomic spheres, ended near or below parallel spins and wasn't followed up. DFT often gives a metal weak moments that the real one lacks, so this one's may not be real.", "The ground state's bands, in r²SCAN+rVV10, touch or overlap only slightly, and that functional can close a real gap."], "on_the_method": {"known_error": "It leaves out magnons and disorder of the spins, and in our tests it gave 0.24 to 0.79 times the measured resistivities of seven magnets that are ordered at 300 K, and Fe's current a polarisation of 21%, against 77% measured in a film (arXiv:2412.20531). Those runs had passed the checks that this one failed."}}, "run_times": {"this_property": ["PBEsol single point (16 atoms, 36 k-points, spin-polarised): 38 s on 4 vCPUs (Intel Xeon).", "PBEsol single point (16 atoms, 252 k-points, spin-polarised): 33 s on 16 vCPUs (Intel Xeon).", "PBEsol relaxation (16 atoms, 96 k-points, spin-polarised, 5 steps): 28 s on 16 vCPUs (Intel Xeon).", "PBEsol DFPT electron–phonon coupling with its ground state and Boltzmann resistivity (16 atoms, 4×4×4 k-mesh, 2×2×2 q-mesh, 12×12×12 fine k- and q-mesh, spin-polarised): 5.5 h on 60 vCPUs (Intel Xeon).", "Together these used 330 vCPU-hours."]}}